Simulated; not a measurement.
{"formula": "Zn5Se4S", "space_group": "R3m", "property": "point defect", "of": {"defect": "interstitial S"}, "method": {"name": "r²SCAN supercell at one k-point, searched from several starting structures in PBEsol, corrected for its size, and set against HSE06's band edges", "program": "VASP 6.6.1, with our DFT code for the band edges and the permittivity, and pydefect 0.10.1 for the correction", "known_error": "This sort of defect wasn't checked systematically, but donors' levels deeper than 0.1 eV were 0.4 eV from measured ones on average, and anion vacancies' 0.6 eV; formation energies were 0.5 eV off for Schottky and Frenkel pairs, nearly all in halides, and a like calculation of neutral oxygen vacancies was 0.8 eV off."}, "notes": ["Charges from +2 to −2 were calculated, in a supercell of 70 atoms whose images lie 10.5 Å apart. There, at one mean-value k-point, away from Γ, VASP relaxed 16 defect structures with PBEsol, and then, with r²SCAN, the best at each charge that the defect held. A relaxation stops, often at its first step in the second functional, once it is predicted to gain under 4 meV more in the first or 8 meV in the second, and that gain is counted. One that runs out of steps may have up to 50 meV left. The size correction (after Kumagai and Oba) uses a static permittivity of 9.3 to 9.4 by axis.", "Only its likeliest places were calculated, so a lower one may have been missed. Only the nearest neighbours are listed, so longer bonds may be left out. HSE06 often makes so wide a gap too narrow, by a few tenths of an eV or, in the widest, by over 2 eV, so levels may lie further from one edge or both than is given, and one just inside the true gap may be missed. The edges' error also passes into the formation energies of charged states, and of those with a shallow or localised carrier.", "The remaining notes are on the crystal's structure and ground state.", "The gap in r²SCAN is typically 20 to 30% too narrow, by our tests."], "caution": "Some of these results are doubtful; see the notes after them.", "structure": {"cell": {"a": 3.967, "c": 48.6}, "sites": [["Zn", "3a", 0, 0, 0], ["Zn", "3a", 0, 0, 0.1978], ["Zn", "3a", 0, 0, 0.3956], ["Zn", "3a", 0, 0, 0.5988], ["Zn", "3a", 0, 0, 0.7968], ["Se", "3a", 0, 0, 0.1474], ["Se", "3a", 0, 0, 0.5484], ["Se", "3a", 0, 0, 0.7464], ["Se", "3a", 0, 0, 0.9495], ["S", "3a", 0, 0, 0.3476]], "relaxed_in": "r²SCAN", "starting_structure": "a calculated one from the Materials Project"}, "values": {"host_band_gap_eV": 2.45, "stable_charges": [0], "transition_levels": [], "formation_energy_with_fermi_level_at_valence_band_top_eV": {"+2": 2.32, "+1": 2.14, "0": 1.98, "-2": 7.04}, "formation_energy_with_fermi_level_in_mid_gap_eV": 1.98, "growth_for_these_energies": {"favours_the_defect": "most", "chemical_potentials_from_elements_at_0_K_eV": {"S": -0.26}, "in_equilibrium_with": ["the phases into which the crystal would decompose, in its place", "elemental Se", "solid ZnS from the Materials Project"]}, "opposite_growth": {"chemical_potentials_from_elements_at_0_K_eV": {"S": -1.96}, "in_equilibrium_with": ["the phases into which the crystal would decompose, in its place", "elemental Zn", "solid ZnSe from the Materials Project"], "adds_to_formation_energy_eV": 1.7}}, "ground_state": {"method": "r²SCAN", "program": "our DFT code", "energy_above_hull_meV_per_atom": 8, "magnetic_order": "none"}, "repeats": [{"of": "the study of a defect", "report": ["With r²SCAN, our DFT code recomputed the charge states that are stable or nearly so, on VASP's structures, with its own PAW files and elemental energies. The conditions of growth, the permittivity and HSE06's shift of the band edges weren't recomputed. Our DFT code's orbitals weren't examined, so VASP's runs decide which states count, and which of them move with a band edge. VASP's values are in brackets. Counting from the valence-band top, it has no level in the gap. The defect's formation energy in mid-gap is 1.98 eV (1.98 eV), and its cost there from its element is 1.72 eV (1.72 eV).", "VASP finds no donor level, and the states that our DFT code repeated give none. VASP finds no acceptor level, and the states that our DFT code repeated give none."], "run_times": {"this_calculation": ["Our DFT code, r²SCAN single point, 5 runs (1 k-point): from 45 s (71 atoms) to 91 s (71 atoms, spin-polarised, charged cell) on 4 vCPUs (AMD EPYC), summing to 4.7 min.", "pydefect, finite-size charge corrections, 3 runs: 2 to 3 s each on 4 vCPUs (AMD EPYC), summing to 8 s.", "Our DFT code, r²SCAN single point with band energies, 2 runs (10 atoms, 100 k-points): 17 s (bands at 26 k-points) and 20 s (bands at 17 k-points) on 4 vCPUs (AMD EPYC).", "Together these used 22 vCPU-minutes."]}}], "notes_on_the_results": {"notes": ["Aligned by the mean electrostatic potential, HSE06's valence-band top lies 0.34 eV below r²SCAN's, and its conduction-band bottom 0.22 eV above r²SCAN's, whose gap is 1.89 eV with the supercell's settings. Unless it is said below, a deep level stays put while those edges move, so its depth changes by that edge's shift.", "The defect is neutral at every Fermi level, with no level in the gap. No positive state was found to be stable in the gap (though the crossing (+1/0) lies only 0.16 eV inside the valence band). No negative state was found to be stable in the gap (though the crossing (0/−2) lies only 0.08 eV inside the conduction band).", "At a charge of 0, it has 1 S at 2.03 Å and 2 Zn at 2.30 Å, and one S atom has moved 1.0 Å away from it.", "At a charge of −2 it or the atoms near it can rearrange, but the best such structure that was found misses being stable by 0.15 eV where it comes nearest: it has 4 Zn at 2.19 to 2.30 Å.", "These energies put the crystal 8 meV per atom above its competing phases of other formulas, which is within the functional's error, so it is taken as level with them, which narrows the chemical potentials' range or fixes them. From its element at 0 K, whatever else that would form, it costs 0.26 eV less.", "With the Fermi level at the valence-band top, the formation energy is 4.97 eV at a charge of −1. By these runs that charge is never stable, and in a larger cell the defect may not keep it."]}, "run_times": {"this_property": ["Our DFT code, r²SCAN single point (10 atoms, 49 k-points): 9 s on 4 vCPUs (AMD EPYC).", "Our DFT code, HSE06 single point (10 atoms, 49 k-points): 25 s on 16 vCPUs (AMD EPYC).", "Our DFT code, r²SCAN single point with band energies (10 atoms, 100 k-points, bands at 4 k-points): 13 s on 4 vCPUs (AMD EPYC).", "Our DFT code, r²SCAN DFPT Γ-point phonons, permittivity and Born charges with their ground state (10 atoms, 100 k-points, further k-points of its own for the field's response): 76 s on 16 vCPUs (AMD EPYC).", "pydefect, finite-size charge corrections, 21 runs: 2 to 7 s each on 4 vCPUs (AMD EPYC), summing to 59 s.", "Its runs, timed or not, include those on the perfect crystal, and any on an element, but not those behind its hull of competing phases."]}}